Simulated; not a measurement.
{"formula": "Cs3SrCu2(SCN)7", "space_group": "I-42m", "property": "effective masses", "method": {"name": "r²SCAN without spin–orbit coupling or phonons, as the bare bands' conductivity masses, averaged over each edge's carriers at 300 K", "program": "The DFT code and BoltzTraP2 26.3.1"}, "notes": ["A carrier's mass is the harmonic mean over directions.", "The distance to the next band is the least at one k-point, among the states within 0.1 eV of the edge.", "Spin–orbit coupling splits a degenerate valence top, and can make the holes' density-of-states mass lighter.", "Values are capped at 50 mₑ. A heavier mass is only rough, and the interpolation's noise can make it far too light.", "Coordinates of k are in the reciprocal axes of the conventional cell.", "The remaining notes are on the crystal's structure and ground state.", "r²SCAN puts Cu's and Ag's filled d levels too high, so such a compound's gap is typically 0.6 to 1.1 eV too narrow, and can close."], "caution": "Some of these results are doubtful; see the notes after them.", "values": {"electron_mass_mₑ": 3.1, "electron_masses_by_direction_mₑ": {"in the ab plane": 2.1, "along c": "over 50"}, "electron_density_of_states_mass_mₑ": 3.7, "effective_density_of_conduction_states_at_300_K_per_cm3": 1.8e+20, "conduction_bottom_at": "Γ", "distance_to_the_next_conduction_band_eV": 0.09, "hole_mass_mₑ": 12, "hole_masses_by_direction_mₑ": {"in the ab plane": 8.4, "along c": "over 50"}, "hole_density_of_states_mass_mₑ": 11, "effective_density_of_valence_states_at_300_K_per_cm3": 9.4e+20, "valence_top_at": "zone-boundary point k = (0, 0, 1)", "distance_to_the_next_valence_band_eV": 0.0}, "structure": {"cell": {"a": 10.842, "c": 19.944}, "sites": [["Cs", "4c", 0, 0.5, 0], ["Cs", "8i", 0.2356, 0.2356, 0.2014], ["Sr", "4e", 0, 0, 0.4046], ["Cu", "8i", 0.1465, 0.1465, 0.9026], ["C", "4e", 0, 0, 0.2069], ["C", "8i", 0.2107, 0.2107, 0.5041], ["C", "16j", 0.0748, 0.316, 0.355], ["N", "4e", 0, 0, 0.2656], ["N", "8i", 0.1346, 0.1346, 0.4988], ["N", "16j", 0.0021, 0.2365, 0.3605], ["S", "4e", 0, 0, 0.1238], ["S", "8i", 0.1828, 0.1828, 0.0145], ["S", "16j", 0.0726, 0.3235, 0.848]], "relaxed_in": "r²SCAN", "starting_structure": "a calculated one from the Materials Project"}, "ground_state": {"method": "r²SCAN", "program": "dft", "energy_above_hull_meV_per_atom": 147, "magnetic_order": "none"}, "notes_on_the_results": {"notes": ["Electrons, whose edge lies at Γ: 2.10 mₑ in the ab plane and 110 along c, with a harmonic mean of 3.12. Their density-of-states mass, with all bands and valleys, is 3.71 mₑ. At the edge's own wavevector, the next band lies 0.23 eV higher. Among the states within 0.1 eV of the edge, that vertical distance falls to about 0.09 eV.", "The valence band comes within 0.02 eV of its top at Γ too.", "Holes, whose edge lies at the zone-boundary point k = (0, 0, 1): 8.38 mₑ in the ab plane and 410 along c, with a harmonic mean of 12.4. Their band comes within 0.02 eV of that edge at Γ, where the gap counts as direct. Their density-of-states mass, with all bands and valleys, is 11.2 mₑ. Two bands meet at the edge, to within 5 meV."], "on_the_method": {"known_error": "We have no test on bands as narrow as its electrons' and holes', whose masses depend strongly on the functional, and whose real carriers often hop as small polarons."}}, "run_times": {"this_property": ["r²SCAN single point with band energies, 5 runs (54 atoms, 16 k-points): from 32 s (bands at 12 k-points) to 13 min (bands at 320 k-points) on 16 vCPUs (Intel Xeon), summing to 27 min.", "BoltzTraP2, band interpolation and Boltzmann transport (54 atoms, 17 bands, 176 irreducible k-points): 4 s on 4 vCPUs (AMD EPYC).", "Together these used 7.1 vCPU-hours."]}}